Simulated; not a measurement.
{"formula": "SrCaMgIn", "space_group": "F-43m", "property": "Bader charges", "method": {"name": "r²SCAN, with Bader's analysis of the density", "program": "our DFT code", "known_error": "In our tests on over 100 crystals, our DFT code's and VASP's mean charges of an element differed by 0.01 e in the median, and by about 0.3 e at most, in perchlorates, where our DFT code's match a calculation with all the electrons."}, "notes": ["A Bader charge is not an oxidation state: in a salt it's usually smaller, and in an alloy it also counts how the atoms share the space.", "Our own script averages the atoms' charges, and gives any maximum of the density on a bond between two like atoms of a non-metal or metalloid to those atoms.", "Electrons between the atoms, as in an electride, count as an atom's unless the density has a maximum there."], "structure": {"cell": {"a": 7.976}, "sites": [["Sr", "4a", 0, 0, 0], ["Ca", "4b", 0.5, 0.5, 0.5], ["Mg", "4c", 0.25, 0.25, 0.25], ["In", "4d", 0.75, 0.75, 0.75]], "relaxed_in": "r²SCAN", "starting_structure": "a calculated one from the Alexandria database"}, "values": {"mean_charges_e": {"Sr": 1.2, "Ca": 1.28, "Mg": -0.48, "In": -2.0}, "mean_basin_volumes_Å3": {"Sr": 22.3, "Ca": 17.4, "Mg": 34.3, "In": 52.8}}, "ground_state": {"method": "r²SCAN", "program": "our DFT code", "energy_above_hull_meV_per_atom": 30, "magnetic_order": "none"}, "run_times": {"this_property": ["Our DFT code, r²SCAN single point with Bader charges (4 atoms, 12×12×12 k-mesh): 11 s on 4 vCPUs (AMD EPYC)."]}}